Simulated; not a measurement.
{"formula": "Au2Zn", "space_group": "I4/mmm", "property": "electric field gradients and quadrupole couplings", "method": {"name": "r²SCAN", "program": "dft", "known_error": "These runs use's own PAW data, which differ from the ground state's."}, "notes": ["The gradients are for atoms at rest. Vzz is the tensor's principal value of largest size. A coupling is the size of eQVzz/h, for the isotope's tabulated quadrupole moment Q (Stone, IAEA, INDC(NDS)-0833, 2021).", "Spin–orbit coupling is left out, which can move the gradients at and beside Au. In our tests it moved some heavy elements' by next to nothing, and Bi's in Bi₂Se₃ by over half."], "caution": "Some of these results are doubtful; see the notes after them.", "values": {"sites": {"Au": {"Vzz_1e21_V_per_m2": 3.28, "asymmetry": 0.0, "Vzz_axis": "along c", "isotope": "197Au", "quadrupole_coupling_size_MHz": 43.4, "highest_NQR_line_MHz": 21.7}, "Zn": {"Vzz_1e21_V_per_m2": -0.45, "asymmetry": 0.0, "isotope": "67Zn", "quadrupole_coupling_size_MHz": 1.33, "highest_NQR_line_MHz": 0.398}}}, "structure": {"cell": {"a": 3.013, "c": 10.744}, "sites": [["Au", "4e", 0, 0, 0.3458], ["Zn", "2a", 0, 0, 0]], "relaxed_in": "r²SCAN", "starting_structure": "a calculated one, made by putting other elements into a structure from the Materials Project or the Crystallography Open Database and relaxing it with the learned potential PET-OMat"}, "ground_state": {"method": "r²SCAN", "program": "dft", "energy_above_hull_meV_per_atom": 7, "magnetic_order": "none"}, "notes_on_the_results": {"notes": ["By Löwdin's projections in the DFT code, Au's d orbitals hold 9.79 electrons, and dxy + dx²−y² − (dxz + dyz)/2 − dz² is 0.00, with z along the axis of Vzz. These counts move charge from anions to cations, so they compare only between sites with like neighbours, and to about 0.03 electron. A positive imbalance makes Vzz more positive, but uneven p orbitals, which aren't counted, often outweigh it.", "The gradient at Au is less sure than the known error says. Those of linear gold(I) were 11 to 38% too small, and those of square-planar gold(III) up to 1.9 mm/s off, most of all where the measured one is near zero.", "At Zn, a coarser mesh of k-points may change the gradient by up to a quarter, or by 0.04 × 10²¹ V/m² where it is small."]}, "run_times": {"this_property": ["r²SCAN single point with electric field gradients (3 atoms, 21,600 k-points): 2.3 min on 4 vCPUs (Intel Xeon).", "r²SCAN single point with electric field gradients on a coarser k-mesh as a check (3 atoms, 8,000 k-points): 20 s on 4 vCPUs (Intel Xeon).", "r²SCAN single point (3 atoms, 4,608 k-points): 16 s on 4 vCPUs (AMD EPYC).", "Together these used 12 vCPU-minutes."]}}